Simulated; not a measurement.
{"formula": "AgCl", "space_group": "Fm-3m", "property": "sound speeds, the Debye temperature, and rough estimates of the thermal conductivity", "method": {"name": "Christoffel's equation for sound, starting from the crystal as relaxed in vdW-DF-cx", "program": "VASP 6.6.1", "run_in": "vdW-DF-cx", "by_quantity": ["Debye temperature, longitudinal speed of sound, transverse speed of sound: vdW-DF-cx, from the elastic constants"], "in_general": "The elastic constants, from strained cells in the ground state's own method, give the speeds and the Debye temperature. Cahill's model gives the conductivity of a glass, and Slack's formula a rough one for the crystal, with no scattering calculated and the anharmonicity guessed from Poisson's ratio. In our test on 51 measured crystals, with r²SCAN's elastic constants, Slack's was typically off by a factor of 2.6, either way. The ground state's own program gives the stresses. Our own scripts fit the elastic constants to them, and apply the published formulas."}, "caution": "Some of these results are doubtful; see the notes after them.", "values": {"longitudinal_sound_speed_of_a_polycrystal_in_km/s": 3.31, "shear_sound_speed_of_a_polycrystal_in_km/s": 1.13, "Debye_mean_of_the_sound_speeds_in_km/s": 1.21, "highest_sound_speed_in_any_direction_in_km/s": 3.65, "lowest_sound_speed_in_any_direction_in_km/s": 0.8, "acoustic_impedance_of_a_polycrystal_in_MRayl": 19.1, "Debye_temperature_from_the_elastic_constants_in_K": 132, "least_lattice_thermal_conductivity_at_300_K_by_Cahill's_model_in_W/(m_K)": 0.4, "lattice_thermal_conductivity_at_300_K_by_Slack's_formula_in_W/(m_K)": 0.3}, "structure": {"cell": {"a": 5.481}, "sites": [["Ag", "4a", 0, 0, 0], ["Cl", "4b", 0.5, 0.5, 0.5]], "relaxed_in": "vdW-DF-cx", "starting_structure": "a measured one from the Crystallography Open Database"}, "notes_on_the_results": {"notes": ["Sound, from the elastic constants by VASP's vdW-DF-cx: in a polycrystal 3.31 km/s lengthwise and 1.13 in shear, from a bulk modulus of 53.5 GPa, a shear modulus of 7.4 GPa and a density of 5.78 g/cm³. Its acoustic impedance is 19.1 MRayl.", "The three waves' speeds in km/s are 3.65, 0.80 and 0.80 along a. Over all directions they range from 0.80 to 3.65.", "Debye temperature: 132 K, from a mean speed of 1.21 km/s, which is over the single crystal's directions and weights the slowest waves most.", "Cahill's model gives 0.40 W/(m K) at 300 K for the conductivity that its lattice would have as a glass, which is roughly the least that it could have.", "Slack's formula gives 0.28 W/(m K) at 300 K, for 2 atoms in the primitive cell and a Grüneisen parameter of 3.09, which is only guessed from Poisson's ratio, 0.43. No scattering of phonons was calculated. That is under the value for a glass, so one of the two estimates has failed here."]}, "run_times": {"this_calculation": ["The learned potential PET-OMat, finite-difference Hessian to precondition DFT's relaxation, 2 runs (2 atoms): 1 s each on 4 vCPUs (AMD EPYC).", "VASP, vdW-DF-cx relaxation in a fixed cell for the elastic constants, 2 runs (2 atoms, 11×11×11 k-mesh, 1 step): 30 to 34 s each on 16 vCPUs.", "Together these used 17 vCPU-minutes."]}}